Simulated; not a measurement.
{"formula": "Pt4Zn7Ga", "space_group": "P-1", "property": "Bader charges", "method": {"name": "r²SCAN, with Bader's analysis of the density", "program": "our DFT code", "known_error": "In our tests on over 100 crystals, our DFT code's and VASP's mean charges of an element differed by 0.01 e in the median, and by about 0.3 e at most, in perchlorates, where our DFT code's match a calculation with all the electrons."}, "notes": ["Sites are numbered by element in the order of the structure's list, and are given only where an element's atoms differ by 0.05 e or more.", "A Bader charge is not an oxidation state: in a salt it's usually smaller, and in an alloy it also counts how the atoms share the space.", "Our own script averages the atoms' charges, and gives any maximum of the density on a bond between two like atoms of a non-metal or metalloid to those atoms.", "Electrons between the atoms, as in an electride, count as an atom's unless the density has a maximum there.", "The values leave out spin–orbit coupling."], "values": {"mean_charges_e": {"Pt": -0.92, "Zn": 0.46, "Ga": 0.47}, "charges_of_unlike_sites_e": {"Pt1": -0.89, "Pt2": -0.96, "Zn1": 0.36, "Zn2": 0.5, "Zn3": 0.45, "Zn4": 0.49}, "mean_basin_volumes_Å3": {"Pt": 20.1, "Zn": 12.0, "Ga": 13.8}}, "structure": {"cell": {"a": 4.947, "b": 5.425, "c": 7.004, "alpha": 107.96, "beta": 90.5, "gamma": 94.31}, "sites": [["Pt", "2i", 0.1195, 0.8519, 0.2924], ["Pt", "2i", 0.3323, 0.3658, 0.2578], ["Zn", "1a", 0, 0, 0], ["Zn", "2i", 0.1661, 0.7158, 0.6163], ["Zn", "2i", 0.2381, 0.5152, 0.9383], ["Zn", "2i", 0.3706, 0.2143, 0.584], ["Ga", "1d", 0.5, 0, 0]], "relaxed_in": "r²SCAN", "starting_structure": "a calculated one from the Alexandria database"}, "ground_state": {"method": "r²SCAN", "program": "our DFT code", "energy_above_hull_meV_per_atom": 95, "magnetic_order": "none"}, "run_times": {"this_property": ["Our DFT code, r²SCAN single point with Bader charges (12 atoms, 480 k-points): 57 s on 16 vCPUs (Intel Xeon)."]}}